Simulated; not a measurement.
{"formula": "CaAc2InN", "space_group": "P4/mmm", "property": "optical response and colour of a metal", "method": {"name": "r²SCAN+rVV10", "program": "dft", "known_error": "In our tests on 21 metals, its reflectance near 633 nm missed the measured one by 4 percentage points in the median, but by 19 to 28 in copper, TiN and AuAl₂, and in an earlier test by 38 in VN."}, "notes": ["The spectrum is that of independent particles, without local fields or spin–orbit coupling. The free electrons' damping isn't calculated, but taken as 0.1 eV. The transitions between bands are smeared by 0.1 eV, and their lifetimes, which would smooth peaks and dips, are left out.", "A reflectance is a flat surface's at normal incidence, and the colour is that of its mirror reflection in daylight. They and ε are means over polarisations. The film is free-standing and has that mean ε, and the sunlight is AM1.5G. The sphere is far smaller than the wavelength, and a value for a range is a mean over photon energy. The dip is the lowest clear local minimum from 390 to 750 nm, and its place is only rough."], "caution": "Some of these results are doubtful; see the notes after them.", "structure": {"cell": {"a": 5.338, "c": 4.971}, "sites": [["Ca", "1a", 0, 0, 0], ["Ac", "2e", 0, 0.5, 0.5], ["In", "1c", 0.5, 0.5, 0], ["N", "1b", 0, 0, 0.5]], "relaxed_in": "r²SCAN+rVV10", "starting_structure": "a calculated one from the Alexandria database"}, "values": {"unscreened_plasma_energy_of_free_electrons_eV": null, "polarisation_of_plasmon_and_onset": "none, as they are those of the mean ε", "lowest_plasmon_eV": null, "interband_onset_eV": null, "reflectance_percent": {"450 nm": 44, "550 nm": 45, "633 nm": 46, "650 nm": 46}, "permittivity_at_633_nm": {"ε1": 5.2, "ε2": 16}, "dip_in_reflectance": {"wavelength_nm": 400, "reflectance_percent": 40}, "interband_ε2": {"0.5 eV": 33, "0.75 eV": 22, "1 eV": 17, "1.25 eV": 17, "1.5 eV": 17, "2 eV": 16, "3 eV": 9.8, "5 eV": 4.8}, "colour_CIELAB": {"L*": 73, "a*": 0, "b*": 1, "C*": 1}, "sunlight_absorbed_by_an_opaque_piece_percent": 54, "daylight_through_a_10_nm_film_percent": 30, "width_of_hyperbolic_range_eV": 0.0, "absorption_of_a_small_sphere_in_water_um2_per_um3": {"400 to 700 nm": 18, "700 to 1350 nm": 5.8}, "mean_interband_ε2_from_800_to_2500_nm": 20}, "ground_state": {"method": "r²SCAN+rVV10", "program": "dft", "energy_above_hull_meV_per_atom": 0, "magnetic_order": "none"}, "notes_on_the_results": {"notes": ["In this method it is a semimetal, whose few free carriers depend on how the Fermi level is smeared. Their plasma energy comes out about 1.4 eV (1.3 across c and 1.5 along c), which is too rough to count as a value, and the plasmon gets none either.", "Up to 8 eV, the mean ε₂ of the transitions between bands has a local peak of 4.4 at 7.6 eV. It is already over 1 at 0.3 eV, the lowest energy that is looked at, so no onset is given.", "At 633 nm, depending on the polarisation, it reflects 48% across c and 42% along c, a contrast of 6 points.", "The absorption of a small sphere of it in water has no strong, clear peak between 0.5 and 5 eV, but rises to 102 μm² per μm³ by 5 eV. The sphere's plasmon needs ε₁ near −3.5 and a small ε₂.", "From 6.12 eV to 7.27 eV, ε₁ is negative for one polarisation and positive for another, and that is the widest of several such stretches. But to count as hyperbolic it has to be larger in size than ε₂ in both, and no such range is 0.05 eV wide. Within that stretch it comes nearest at 6.68 eV, where ε is 1.4 + 3.4i across c and −0.77 + 3.2i along c."]}, "run_times": {"this_property": ["r²SCAN+rVV10 single point with independent-particle optics (5 atoms, 384 k-points, 69 empty bands, k·p interpolation between the k-points): 24 min on 4 vCPUs (Intel Xeon)."]}}